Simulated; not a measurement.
{"formula": "Ba2AsF7", "space_group": "C2/c", "property": "Bader charges", "method": {"name": "r²SCAN, with Bader's analysis of the density", "program": "our DFT code", "known_error": "In our tests on over 100 crystals, our DFT code's and VASP's mean charges of an element differed by 0.01 e in the median, and by about 0.3 e at most, in perchlorates, where our DFT code's match a calculation with all the electrons."}, "notes": ["Sites are numbered by element in the order of the structure's list, and are given only where an element's atoms differ by 0.05 e or more.", "A Bader charge is not an oxidation state: in a salt it's usually smaller, and in an alloy it also counts how the atoms share the space.", "Our own script averages the atoms' charges, and gives any maximum of the density on a bond between two like atoms of a non-metal or metalloid to those atoms.", "The remaining notes are on the crystal's structure and ground state.", "The gap of a halide in r²SCAN is typically 25 to 35% too narrow, by our tests."], "structure": {"cell": {"a": 13.875, "b": 7.133, "c": 8.829, "beta": 129.64}, "sites": [["Ba", "8f", 0.1944, 0.0449, 0.1006], ["As", "4e", 0, 0.3895, 0.25], ["F", "4e", 0, 0.1363, 0.25], ["F", "8f", 0.0886, 0.344, 0.1452], ["F", "8f", 0.1661, 0.3507, 0.5078], ["F", "8f", 0.1542, 0.1754, 0.7921]], "relaxed_in": "r²SCAN", "starting_structure": "a calculated one from the Alexandria database"}, "values": {"mean_charges_e": {"Ba": 1.74, "As": 2.05, "F": -0.79}, "charges_of_unlike_sites_e": {"F1": -0.74, "F2": -0.77, "F3": -0.77, "F4": -0.85}, "mean_basin_volumes_Å3": {"Ba": 24.2, "As": 14.8, "F": 15.0}}, "ground_state": {"method": "r²SCAN", "program": "our DFT code", "energy_above_hull_meV_per_atom": 50, "magnetic_order": "none"}, "run_times": {"this_property": ["Our DFT code, r²SCAN single point with Bader charges (20 atoms, 135 k-points): 11 s on 16 vCPUs (AMD EPYC)."]}}